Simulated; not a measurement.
{"formula": "Sc3Co2In4", "space_group": "P-6", "property": "relaxed structure and formation energy", "method": {"name": "r²SCAN", "program": "dft", "known_error": "On magnetic metals in our tests, it missed measured formation enthalpies by 0.08 eV per atom and volumes by 2% on average. Its competing phases and elements may have used any of our builds. Put on one zero, their energies agreed within 0.13 meV per atom in nine of ten, but about one magnetic run in fifty ended in another state."}, "notes": ["A learned potential took the relaxation's first steps, and DFT finished it. No distortion of lower symmetry was looked for, except any that an order of spins or orbitals brings, so the crystal may be unstable against one.", "The hull is built from a list of measured and predicted phases of these elements, in the same method. Most of those were relaxed by a learned potential and then loosely by DFT, which in a few left the potential's cell as it was.", "In our tests the cohesive energies of 22 transition metals missed by 0.4 eV per atom on average, and a compound carries its elements' errors in proportion.", "The states at the Fermi level are averaged over about 0.1 eV.", "A label such as Co1 counts that element's sites, in the structure's order.", "The formation energy is relative to hcp Sc (ferromagnetic in r²SCAN, unlike the real metal; the moments lower that metal by about 40 meV per Sc atom), ferromagnetic fcc Co (lower in r²SCAN than its usual form) and tetragonal In.", "Our list of phases has no other structure of this formula, so none was compared.", "r²SCAN puts the magnetic metals Cr, Fe and Co too low in energy beside many of their compounds, so one that has been made can seem unstable, most of all where that element is among its competing phases. In our tests, the formation energies of CoSb, Co₂P, Zr₂Co, HfCo₂, FeGe, FeSi and Cr₃Si lay about 0.1 to 0.2 eV per atom above measured ones, but those of Pt's alloys with Cr or Fe (CrPt₃, FePt, FePt₃ and Fe₃Pt) lay about as far below.", "r²SCAN can give a metal moments that are too large, or that the real one lacks, and can choose the wrong order."], "caution": "Some of these results are doubtful; see the notes after them.", "values": {"formation_energy_eV_per_atom": -0.397, "energy_above_hull_meV_per_atom": 14, "cohesive_energy_eV_per_atom": 3.86, "band_gap_eV": 0.0, "states_at_fermi_level_per_eV_per_atom": 0.42, "unenhanced_sommerfeld_coefficient_mJ_per_K2_per_mol_of_atoms": 0.99, "density_g_per_cm3": 6.86, "volume_Å3_per_atom": 19.15, "magnetic_order": "ferrimagnetic", "kind_of_order_is_decided_in_this_method": false, "net_moment_μB_per_formula_unit": 0.66, "dimensions_of_bonding": 3, "is_polar": false, "nearest_neighbours_Å": {"Co–In": 2.63, "Sc–Co": 2.69, "In–In": 2.87}, "neighbours": {"Sc": "3 Co (2 at 2.69 and 1 at 3.05 Å, the nearest two 77° apart), 8 In at 3.01 to 3.33 Å and 2 Sc at 3.36 Å", "Co1": "6 In at 2.63 Å and 3 Sc at 3.05 Å", "Co2": "6 Sc at 2.69 Å and 3 In at 2.88 Å", "In1": "5 In (3 at 2.87 and 2 at 3.36 Å) and 6 Sc at 3.13 Å", "In2": "3 Co (2 at 2.63 and 1 at 2.88 Å), 3 In (1 at 2.87 and 2 at 3.36 Å) and 6 Sc (2 at 3.01, 2 at 3.15 and 2 at 3.33 Å)"}, "shortest_distances_of_other_pairs_Å": {"Co–Co": 3.36}, "lowest_mixture_of_other_formulas": [{"formula": "Sc4Co2In5", "space_group": "P2/m", "share_of_atoms": 0.815, "formation_energy_eV_per_atom": -0.44, "structure_is_from": "OQMD"}, {"formula": "ScIn2", "space_group": "Cmmm", "share_of_atoms": 0.111, "formation_energy_eV_per_atom": -0.467, "structure_is_from": "the Materials Project"}, {"formula": "Co", "share_of_atoms": 0.074}], "energy_above_that_mixture_meV_per_atom": 14}, "structure": {"cell": {"a": 7.7, "c": 3.357}, "sites": [["Sc", "3j", 0.0436, 0.416, 0], ["Co", "1a", 0, 0, 0], ["Co", "1d", "1/3", "2/3", 0.5], ["In", "1f", "2/3", "1/3", 0.5], ["In", "3k", 0.2629, 0.2622, 0.5]], "relaxed_in": "r²SCAN", "before_relaxation": {"source": "a calculated one, made by putting other elements into a structure from the Materials Project or the Crystallography Open Database and relaxing it with the learned potential PET-OMat", "space_group": "P-6", "cell": {"a": 7.759, "c": 3.365}, "sites": [["Sc", "3j", 0.0513, 0.4229, 0], ["Co", "1a", 0, 0, 0], ["Co", "1d", "1/3", "2/3", 0.5], ["In", "1f", "2/3", "1/3", 0.5], ["In", "3k", 0.2632, 0.2599, 0.5]]}}, "notes_on_the_results": {"notes": ["The magnetic order is undecided, since the lowest states are too close to rank with confidence."]}, "run_times": {"relaxation_and_ground_state": ["r²SCAN single point, 13 runs: from 6 s (9 atoms, 275 k-points, light settings) to 3.1 min (18 atoms, 198 k-points, spin-polarised, light settings) on 4 vCPUs, summing to 12 min.", "r²SCAN single point, 2 runs (spin-polarised): 5 s (18 atoms, 360 k-points) and 7 s (36 atoms, 144 k-points, light settings) on one H100 GPU.", "r²SCAN single point (36 atoms, 144 k-points, spin-polarised, light settings): 2.9 min on 16 vCPUs (AMD EPYC).", "r²SCAN relaxation, 2 runs (spin-polarised): 27 s (9 atoms, 275 k-points, 5 steps) and 71 s (18 atoms, 360 k-points, 4 steps) on 16 vCPUs.", "r²SCAN relaxation (9 atoms, 720 k-points, spin-polarised, 4 steps): 4 s on one H100 GPU.", "r²SCAN single point (36 atoms, 144 k-points, spin-polarised, light settings): 79 min on 16 vCPUs (AMD EPYC).", "r²SCAN single point with band energies (9 atoms, 720 k-points, bands at 170 k-points, spin-polarised): 87 s on 4 vCPUs (Intel Xeon 6975P-C).", "Together these used 23 vCPU-hours and 17 s of an H100."]}}